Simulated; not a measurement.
{"formula": "K2SnCl4F2", "space_group": "C2/m", "property": "refractive index and optical absorption", "method": {"name": "r²SCAN+rVV10 by independent particles, moved to HSE06's gap, without excitons, local fields, phonons or spin–orbit coupling", "program": "dft", "known_error": "In our tests on 54 crystals with direct gaps over 1.2 eV, it missed the refractive index measured below the gap by 3% on average, while Abbe numbers were about a quarter too high, and absorption near the edge was often only half the measured."}, "notes": ["The onsets rest on HSE06's gap, which is too narrow in such halides, and leave out excitons, which lower a real edge and so take back part of that error. In our tests on five, that gap lay from 1.5 eV under the measured edge of absorption to 0.3 above it.", "If this is a halide perovskite, its gap with the coupling is far too narrow: in our tests by 0.5 eV with germanium, and in static cubic cells by 1.1 to 2.1 with tin and 1.5 with lead.", "The remaining notes are on the crystal's structure and ground state.", "The gap of a halide in r²SCAN+rVV10 is typically 25 to 35% too narrow, by our tests."], "caution": "The crystal's structure or ground state is in some doubt; see the notes after the results.", "values": {"refractive_index_at_long_wavelengths": 1.64, "electronic_permittivity": 2.68, "refractive_index_at_589_nm": 1.66, "refractive_index_at_589_nm_by_polarisation": {"at 10° from a": 1.6, "along b": 1.69, "at 52° from c": 1.69}, "birefringence_at_long_wavelengths": 0.084, "birefringence_at_589_nm": 0.092, "abbe_number": 46, "onset_of_direct_absorption_at_1_per_μm_eV": 5.35, "onset_above_band_gap_eV": 0.66, "onset_of_direct_absorption_at_10_per_μm_eV": 5.76, "direct_absorption_at_589_nm_per_μm": 0, "efficiency_of_an_ideal_solar_cell_0.5_μm_thick_by_direct_absorption_percent": 0.0}, "structure": {"cell": {"a": 8.99, "b": 9.713, "c": 6.525, "beta": 131.46}, "sites": [["K", "4g", 0, 0.2096, 0], ["Sn", "2c", 0, 0, 0.5], ["Cl", "4h", 0, 0.2507, 0.5], ["Cl", "4i", 0.2971, 0, 0.9802], ["F", "4i", 0.1494, 0, 0.3732]], "relaxed_in": "r²SCAN+rVV10", "starting_structure": "a calculated one, made by putting other elements into a structure from the Materials Project or the Crystallography Open Database and relaxing it with the learned potential PET-OMat"}, "ground_state": {"method": "r²SCAN+rVV10", "program": "dft", "energy_above_hull_meV_per_atom": 16, "magnetic_order": "none"}, "notes_on_the_results": {"notes": ["Every transition is moved up by 0.89 eV, which makes the least direct gap 4.69 eV, as in HSE06. That is also its band gap.", "The transition across r²SCAN+rVV10's least direct gap, at Γ, is forbidden or nearly so: its Kane energy 2|p|²/m is under 0.01 eV. The first transition at that point whose mean Kane energy is 1 eV or more lies 0.67 eV higher.", "Direct absorption that is under 1 per μm, but can still matter in a thick piece, begins at the least direct gap of 4.69 eV.", "Some polarisation reaches 1 per μm at 5.24 eV, and at 5.37 eV all of them do, a spread of 0.12 eV. The first polarisation lies at 15° from c and the last at 6° from a, 40° apart.", "Up to 12 eV, the mean ε₂, smoothed by 0.1 eV, has 5 peaks, of which the lowest in energy and the most prominent are 0.98 at 5.9 eV, 1.7 at 7.4 eV, 4.3 at 9.6 eV and 4.5 at 11.0 eV.", "The remaining notes are on the crystal's structure and ground state.", "The crystal's relaxation moved far from the starting structure."]}, "run_times": {"this_property": ["HSE06 single point with band energies (9 atoms, 3×3×3 k-mesh, bands at 4 k-points): 9 s on 16 vCPUs (AMD EPYC).", "r²SCAN+rVV10 single point with independent-particle optics (9 atoms, 80 k-points, 77 bands, k·p interpolation between the k-points): 24 s on 4 vCPUs (AMD EPYC).", "r²SCAN+rVV10 single point with independent-particle optics (9 atoms, 80 k-points, 1 k-point for the optics, 21 empty bands): 13 s on 4 vCPUs (AMD EPYC).", "Together these used 4.9 vCPU-minutes."]}}